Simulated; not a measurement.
{"formula": "SrAu11Ge", "space_group": "C2/m", "property": "orbital make-up of the electronic states", "method": {"name": "r²SCAN, with Löwdin's projections of the states", "program": "our DFT code", "known_error": "In our tests on 61 crystals, our DFT code and VASP agreed within 0.05 eV on a centre and 1 point on a share nine times in ten, but another choice of orbitals often changes a share by 10 to 60% of itself, and typically moves a centre by 0.1 eV, or by 0.3 for an early metal's d and 0.7 for a metal's p."}, "notes": ["Our DFT code projects the states on free atoms' orbitals, made orthogonal by Löwdin's method, and our own script averages over energy, so counts and shares are approximate.", "A shell's centre is the mean energy of the middle 80% of its filled states, over all its element's atoms, and its marks are the means around their 10% and 90% points. Its count includes its share of the bonds, so a formally empty shell has one too.", "Energies are from the Fermi level, and states are counted down to −12 eV, or −17 for Ge 4s and Ge 4p. A shell may have gaps between its marks, so its centre is a mean and needn't be a level. Weight in a distant band can pull a mark far out, and the centre too.", "Densities of states are of both spins, and are converged to about 5%, except beside narrow peaks and in dips. Those at the Fermi level are averaged over about 0.1 eV, so beside a steep edge they take in its tail.", "The empty d shell of Sr is projected on for the shares, and not for the counts.", "The d shell of Sr is wide enough to take in part of the neighbours' states, so its weight at the Fermi level can be too high.", "These states are calculated without spin–orbit coupling, which would split Au 5d."], "caution": "Some of these results are doubtful; see the notes after them.", "values": {"filled_shells": {"Au 5d": {"electrons_per_atom": 9.8, "centre_eV": -4.48, "lower_mark_eV": -6.4, "upper_mark_eV": -2.7}, "Ge 4s": {"electrons_per_atom": 1.7, "centre_eV": -9.05, "lower_mark_eV": -11.0, "upper_mark_eV": -1.8}, "Ge 4p": {"electrons_per_atom": 3.1, "centre_eV": -4.32, "lower_mark_eV": -7.5, "upper_mark_eV": -0.6}}, "states_at_the_fermi_level_per_eV_per_atom": 0.28, "mean_states_per_eV_per_atom_in_ranges_from_the_fermi_level": {"−1.5 to 0 eV": 0.28, "−0.3 to 0 eV": 0.26, "0 to 0.3 eV": 0.31, "0 to 1.5 eV": 0.31}, "shares_at_the_fermi_level_percent": {"Au 5d": 24, "Ge 4p": 13, "Sr 4d": 8, "Ge 4s": 3, "the rest": 52}, "states_at_the_fermi_level_per_eV_per_atom_of_its_element": {"Sr 4d": 0.3, "Au 5d": 0.08, "Ge 4s": 0.095, "Ge 4p": 0.46}}, "structure": {"cell": {"a": 5.502, "b": 13.242, "c": 7.147, "beta": 104.87}, "sites": [["Sr", "2a", 0, 0, 0], ["Au", "2c", 0, 0, 0.5], ["Au", "4e", 0.25, 0.25, 0], ["Au", "8j", 0.0677, 0.3933, 0.2207], ["Au", "8j", 0.1224, 0.1829, 0.3474], ["Ge", "2d", 0, 0.5, 0.5]], "relaxed_in": "r²SCAN", "starting_structure": "a calculated one from the Alexandria database"}, "ground_state": {"method": "r²SCAN", "program": "our DFT code", "energy_above_hull_meV_per_atom": 36, "magnetic_order": "none"}, "notes_on_the_results": {"notes": ["Within 1.5 eV of the Fermi level the density of states, per eV and atom and averaged over about 0.1 eV, is highest (0.35) at −0.80 eV. Within 1.5 eV of the Fermi level it is lowest (0.23) at −1.45 eV.", "The rest of the states lies in shells that aren't named, such as most elements' outer s, or in no orbital, as between the atoms. At the Fermi level it is so large that the named shells are a poor description. Most metals' empty p shells aren't projected on, so their neighbours' counts and shares take in part of that weight."]}, "run_times": {"this_property": ["Our DFT code, r²SCAN single point with density of states, 2 runs (13 atoms, 245 k-points, 1,690-point k-mesh for the density of states): 55 s to 2.4 min each on 16 vCPUs.", "Of these, the runs added for the analysis of the shells (methods run: r²SCAN) used 38 vCPU-minutes.", "Of these, the runs added for the analysis of the Fermi level (methods run: r²SCAN) used 15 vCPU-minutes.", "A calculation may also rest on runs that weren't added for it."]}}